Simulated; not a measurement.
{"formula": "CaAgF6", "space_group": "C2/m", "property": "effective masses", "method": {"name": "r²SCAN without spin–orbit coupling or phonons, as the bare bands' conductivity masses, averaged over each edge's carriers at 300 K", "program": "The DFT code and BoltzTraP2 26.3.1", "known_error": "We have no test on magnets or on bands as narrow as its holes', whose masses depend strongly on the functional, and whose real carriers often hop as small polarons."}, "notes": ["A carrier's mass is the harmonic mean over directions.", "The distance to the next band is the least at one k-point, among the states within 0.1 eV of the edge.", "The moments are held in their order, which a real crystal may have lost at 300 K. Another order, even of nearly the same energy, can halve or double a heavy mass.", "Values are capped at 50 mₑ. A heavier mass is only rough, and the interpolation's noise can make it far too light.", "The remaining notes are on the crystal's structure and ground state.", "r²SCAN can choose the wrong magnetic order, or give one to a crystal that really has none."], "caution": "Some of these results are doubtful; see the notes after them.", "structure": {"cell": {"a": 6.376, "b": 6.102, "c": 5.697, "beta": 110.81}, "sites": [["Ag", "2a", 0, 0, 0], ["Ca", "2d", 0, 0.5, 0.5], ["F", "4i", 0.3045, 0, 0.031], ["F", "8j", 0.1107, 0.2072, 0.2983]], "relaxed_in": "r²SCAN", "starting_structure": "a calculated one from the Alexandria database"}, "values": {"electron_mass_mₑ": 2.0, "electron_masses_by_direction_mₑ": {"at 6° from the normal to the bc plane": 1.2, "at 6° from c": 1.9, "along b": 4.8}, "electron_density_of_states_mass_mₑ": 3.3, "effective_density_of_conduction_states_at_300_K_per_cm3": 1.5e+20, "distance_to_the_next_conduction_band_of_its_spin_eV": 0.31, "hole_mass_mₑ": 3.5, "hole_masses_by_direction_mₑ": {"at 12° from the normal to the ab plane": 1.5, "along b": 5.2, "at 12° from a": "over 50"}, "hole_density_of_states_mass_mₑ": 11, "effective_density_of_valence_states_at_300_K_per_cm3": 9.6e+20, "distance_to_the_next_valence_band_of_its_spin_eV": 0.82}, "ground_state": {"method": "r²SCAN", "program": "dft", "energy_above_hull_meV_per_atom": 49, "magnetic_order": "antiferromagnetic"}, "notes_on_the_results": {"notes": ["Holes: 1.54 mₑ at 12° from the normal to the ab plane, 5.25 along b and 110 at 12° from a, with a harmonic mean of 3.52. Their density-of-states mass, with all bands and valleys, is 11.3 mₑ. At the edge's own wavevector, the next band of its spin lies 0.97 eV lower. Among the states within 0.1 eV of the edge, that vertical distance falls to about 0.82 eV.", "The gap of these bands, 0.63 eV, is well under HSE06's, 1.98, so their edges may be other states than the real ones, or have other shapes.", "The magnetic cell is twice as large as the crystal's primitive cell. That folds the bands, so the next band can be the same one, brought from another wavevector.", "The remaining notes are on the crystal's structure and ground state.", "Without a U, the gap in r²SCAN of a compound with moments on an open d shell can be several times too narrow."]}, "run_times": {"this_property": ["r²SCAN single point with band energies, 6 runs (16 atoms, 180 k-points, spin-polarised): from 12 s (bands at 1 k-point) to 51 s (bands at 320 k-points) on 16 vCPUs, summing to 3.1 min.", "BoltzTraP2, band interpolation and Boltzmann transport (16 atoms, 8 bands, 600 irreducible k-points): 9 s on 4 vCPUs (Intel Xeon).", "Together these used 51 vCPU-minutes."]}}